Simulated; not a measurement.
{"formula": "Cs3RuF6", "space_group": "C2/m", "property": "magnetic ground state among collinear orders", "method": {"name": "r²SCAN", "program": "dft", "known_error": "On insulators without a U in our tests, it told rightly whether a magnet has a net moment or is an antiferromagnet in 124 of 135, missed measured ordered moments by 0.4 μB on average, and gave an order to 9 of 22 that really have none. Its competing phases and elements may have used any of our builds. Put on one zero, their energies agreed within 0.13 meV per atom in nine of ten, but about one magnetic run in fifty ended in another state."}, "notes": ["The moments are spins alone, and a site's is that within a sphere whose radius is about 0.4 of its atom's shortest bond. That holds only a third to three quarters of a 4d or 5d ion's spin."], "caution": "Some of these results are doubtful; see the notes after them.", "structure": {"cell": {"a": 11.371, "b": 6.531, "c": 6.947, "beta": 123.33}, "sites": [["Cs", "2a", 0, 0, 0], ["Cs", "4i", 0.2379, 0, 0.7309], ["Ru", "2d", 0, 0.5, 0.5], ["F", "4i", 0.3, 0, 0.2295], ["F", "8j", 0.0447, 0.2825, 0.3441]], "relaxed_in": "r²SCAN", "starting_structure": "a calculated one from the Alexandria database"}, "values": {"magnetic_order": "ferromagnetic", "kind_of_order_is_decided_in_this_method": false, "net_moment_μB_per_formula_unit": 1.0, "magnetisation_T": 0.054, "site_moments_μB": {"Ru": 0.65}, "list_of_orders": [{"order": "parallel spins", "energy_meV_per_magnetic_atom": 0}, {"order": "spins opposed in none of the Ru–Ru pairs at 6.53 Å, all at 6.56 Å, none at 6.92 Å and all at 6.95 Å", "energy_meV_per_magnetic_atom": 0.0}, {"order": "spins opposed in all of the Ru–Ru pairs at 6.53 Å, half at 6.56 Å, half at 6.92 Å and none at 6.95 Å", "energy_meV_per_magnetic_atom": 0.0}, {"order": "spins opposed in none of the Ru–Ru pairs at 6.53 Å, none at 6.56 Å, all at 6.92 Å and all at 6.95 Å", "energy_meV_per_magnetic_atom": 0.1}]}, "ground_state": {"method": "r²SCAN", "program": "dft", "energy_above_hull_meV_per_atom": 13}, "notes_on_the_results": {"notes": ["By their coarse meshes of k-points, the list's energies can be several meV off.", "The lowest orders that were compared lie within 1 meV per magnetic atom of each other, so in this method the crystal would order only below about 10 K, if at all, unless other pairs of spins couple more strongly.", "Learned potentials relaxed some other structures of this formula and put them higher, and DFT didn't calculate them, so one may still be lower.", "The magnetic order is undecided, since the lowest states are too close to rank with confidence. One of them has opposed spins and no net moment, and the values are for another.", "This is the lowest state found from seven collinear starts. The list's distances and energies, per Ru, are from rougher runs with fewer k-points, on the structure relaxed from parallel spins. With the full k-points, and relaxed only where that promised a gain, the best other state lies within 0.1 meV per Ru of it. The list leaves out further states, from +0.1 up.", "Without a U, the gap in r²SCAN of a compound with moments on an open d shell can be several times too narrow.", "The ground state leaves out spin–orbit coupling, which is strong on Ru, and can change or remove the moments, and with them the order and any gap."]}}